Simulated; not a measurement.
{"material": "amorphous Ta₀.₆Ti₀.₄O₂.₃ on monolayer MoTe₂", "family": "amorphous insulators on monolayer channels", "design": {"channel": "MoTe2", "host": "Ta", "guest": "Ti", "share": 0.4, "nitrogen": 0}, "what": "one periodic stack of amorphous Ta₀.₆Ti₀.₄O₂.₃ and monolayer MoTe₂, with two interfaces", "formula": "Mo12Ta24Ti16H8O96Te24", "method": "A stack is periodic, with one perfect trigonal prismatic sheet of 12 formula units between the two faces of a film of the insulator. The film was melted and quenched alone by the learned potential PET-MAD, with every mass set to 25 u, and four hydrogens on each face, which extra anions balance (two H₂O in an oxide). Restraints kept it within 21 Å, the anions apart, and each hydrogen on an anion near its face. That potential, with D3's dispersion, laid the sheet on the film and set the stack's height. Then r²SCAN+rVV10 relaxed its atoms for up to about eight steps at Γ, and r²SCAN at one other k-point lined up the sheet and the film's middle by the potentials at their atoms. The insulator's edges are medians over 6 cells of the glass alone, which PET-MAD quenched and r²SCAN relaxed. They are from PBE0 with 1/ε∞ of exact exchange, in one snapshot of PET-MAD's zero-point and 300 K vibrations. The sheet is cut from the 2H crystal, as r²SCAN+rVV10 relaxes that. Its edges are the free sheet's in HSE06, each moved as spin–orbit coupling moves r²SCAN's. The code is our DFT code, but for the crystal, the spin–orbit shifts and the glass's ε∞, which are VASP's.", "check_against_measurements": {"summary": "This method failed its check, against 20 barriers for holes by photoemission on MoS₂ and WS₂ of one or more layers. A change of insulator was 1.31 eV off (root mean square), where 0.5 was allowed and predicting no change gives 1.28. The values were 1.0 eV off, and the worst, one each of TiO₂ and ZnO, 2.5 eV. Three changes of channel on silica were 0.95 eV off, against 0.57. Six conduction edges by internal photoemission were from 0.4 eV too low to 1.4 eV too high. These figures are from before hydrogen was tethered to the anions in the melt. The channel's gap, which the barrier for electrons subtracts, is unchecked, as are the density, the permittivity and the bonds.", "properties": {}}, "caveats": ["The barriers rest on the dipoles of the film's faces, which the potential and the assumed amount of hydrogen set, and the standard errors leave that out. The potential feels no long-range field, and nothing keeps a film unpolarised. So a stack's barriers are for the film's middle, between faces whose own can differ by 2 eV. An insulator that is grown on a sheet may meet it quite differently, and its screening of the sheet's gap isn't included.", "A stack has a gap if r²SCAN gives it over 0.3 eV at its one k-point. The others are averaged in, and the mean is unsound if they are the majority.", "By our own rule, a cell is partly crystallised if its cations' strongest Bragg peak is over half a perfect crystal's. Glassy ones have 0.15 to 0.4 of it, and some lie between.", "The hybrid's gaps of these glasses can miss those of real films by about 2 eV either way. Silica's is 9.9 eV against a measured 8.9 (Afanas'ev and Stesmans, 2000).", "The quick quench leaves defects in some films, such as molecules of water, or silicon with under four anions."], "this_stack": {"electron_barrier_ev": -0.149, "hole_barrier_ev": 4.078, "r2scan_gap_at_one_k_point_ev": 0.144}, "mean_of_all_stacks": {"electron_barrier_ev": 0.236, "hole_barrier_ev": 3.693, "percent_with_a_gap": 93.75}, "partly_crystallised": false, "strongest_bragg_peak_of_the_cations": 0.236, "closest_pair_across_without_hydrogen": {"atoms": "Te–O", "angstrom": 2.94}, "hydrogens_on_no_anion": 0, "oxygens_with_two_or_more_hydrogens": 2, "quench_ps": 14.4, "structure_from_learned_potential": {"lattice_angstrom": [[12.271, 0.0, 0.0], [-6.135, 10.627, 0.0], [0.0, 0.0, 25.185]], "sites_fractional": [["Mo", 0.1535, 0.6758, 0.0748], ["Te", 0.8199, 0.3417, 0.0029], ["Te", 0.8197, 0.3426, 0.1458], ["Mo", 0.32, 0.012, 0.0764], ["Te", 0.9876, 0.676, 0.0033], ["Te", 0.9859, 0.675, 0.146], ["Mo", 0.1526, 0.1756, 0.0758], ["Te", 0.8189, 0.8415, 0.0032], ["Te", 0.819, 0.8427, 0.1462], ["Mo", 0.3191, 0.508, 0.075], ["Te", 0.9868, 0.1755, 0.0035], ["Te", 0.985, 0.1751, 0.1463], ["Mo", 0.4873, 0.8435, 0.0749], ["Te", 0.1525, 0.508, 0.0036], ["Te", 0.1526, 0.5077, 0.1457], ["Mo", 0.4869, 0.3428, 0.0755], ["Te", 0.1523, 0.0092, 0.0049], ["Te", 0.1514, 0.0084, 0.1471], ["Mo", 0.6531, 0.6758, 0.0751], ["Te", 0.3191, 0.3407, 0.0041], ["Te", 0.3202, 0.3429, 0.1469], ["Mo", 0.8191, 0.0088, 0.0745], ["Te", 0.4852, 0.6749, 0.0045], ["Te", 0.4861, 0.6761, 0.1461], ["Mo", 0.6534, 0.1757, 0.0746], ["Te", 0.32, 0.8468, 0.0051], ["Te", 0.3216, 0.8439, 0.1458], ["Mo", 0.82, 0.5091, 0.0745], ["Te", 0.486, 0.1759, 0.0039], ["Te", 0.4887, 0.1774, 0.147], ["Mo", 0.9853, 0.8417, 0.0752], ["Te", 0.6526, 0.5088, 0.0037], ["Te", 0.6542, 0.5099, 0.1463], ["Mo", 0.9859, 0.3416, 0.0748], ["Te", 0.6524, 0.0086, 0.0028], ["Te", 0.6537, 0.01, 0.1458], ["O", 0.2003, 0.563, 0.3529], ["O", 0.3347, 0.0835, 0.7882], ["O", 0.5864, 0.8843, 0.5973], ["O", 0.2132, 0.1806, 0.7296], ["O", 0.9579, 0.7476, 0.6078], ["O", 0.772, 0.8145, 0.5651], ["Ti", 0.8619, 0.1807, 0.7081], ["Ta", 0.4387, 0.7067, 0.7276], ["O", 0.7485, 0.4678, 0.41], ["O", 0.2951, 0.0307, 0.8974], ["Ta", 0.5666, 0.4184, 0.4196], ["O", 0.764, 0.8331, 0.6703], ["O", 0.0512, 0.567, 0.763], ["O", 0.5084, 0.6801, 0.6685], ["Ta", 0.0944, 0.1033, 0.6728], ["O", 0.3231, 0.0504, 0.3674], ["O", 0.1588, 0.4485, 0.638], ["O", 0.1155, 0.4232, 0.5427], ["O", 0.823, 0.7803, 0.8004], ["O", 0.2129, 0.2383, 0.6298], ["O", 0.1593, 0.8078, 0.3477], ["O", 0.3834, 0.4583, 0.5656], ["O", 0.3556, 0.346, 0.797], ["O", 0.366, 0.7557, 0.8024], ["O", 0.8273, 0.0545, 0.4006], ["O", 0.1963, 0.8155, 0.7271], ["Ta", 0.6727, 0.7819, 0.8306], ["O", 0.1888, 0.381, 0.4366], ["Ti", 0.4864, 0.1922, 0.6139], ["Ti", 0.1365, 0.5589, 0.5896], ["O", 0.0759, 0.9971, 0.835], ["O", 0.0781, 0.6516, 0.5462], ["Ta", 0.9166, 0.5107, 0.4031], ["O", 0.609, 0.6015, 0.8293], ["O", 0.1773, 0.2442, 0.5248], ["O", 0.239, 0.8502, 0.6252], ["O", 0.9827, 0.5762, 0.3384], ["O", 0.5923, 0.8795, 0.2663], ["Ti", 0.6084, 0.4939, 0.5433], ["Ti", 0.6555, 0.7731, 0.6163], ["O", 0.4505, 0.0947, 0.4657], ["O", 0.5769, 0.7971, 0.3692], ["O", 0.6406, 0.2179, 0.5712], ["O", 0.2994, 0.6948, 0.9171], ["O", 0.5836, 0.3461, 0.4935], ["Ta", 0.3855, 0.2277, 0.7469], ["O", 0.433, 0.8446, 0.6885], ["O", 0.8375, 0.1702, 0.5727], ["Ti", 0.2113, 0.9721, 0.8348], ["O", 0.9241, 0.4339, 0.5796], ["Ti", 0.1179, 0.6899, 0.4781], ["O", 0.2302, 0.0859, 0.4624], ["Ti", 0.1738, 0.9254, 0.3925], ["O", 0.4363, 0.1825, 0.6824], ["O", 0.6197, 0.5976, 0.6049], ["O", 0.1343, 0.6559, 0.2469], ["Ta", 0.9625, 0.0509, 0.8074], ["O", 0.9938, 0.008, 0.6091], ["O", 0.5507, 0.3669, 0.6029], ["O", 0.9519, 0.9652, 0.4962], ["O", 0.2108, 0.8648, 0.455], ["O", 0.1174, 0.9172, 0.5436], ["O", 0.0172, 0.9112, 0.3888], ["O", 0.386, 0.3364, 0.432], ["O", 0.4652, 0.4135, 0.6993], ["O", 0.1975, 0.5162, 0.8346], ["O", 0.3459, 0.7802, 0.3099], ["O", 0.404, 0.5589, 0.7711], ["Ta", 0.3593, 0.6531, 0.8628], ["Ti", 0.93, 0.3135, 0.5353], ["O", 0.1725, 0.81, 0.8303], ["O", 0.7177, 0.0938, 0.6667], ["Ta", 0.2392, 0.5468, 0.4225], ["Ta", 0.8915, 0.5687, 0.6017], ["O", 0.6073, 0.8036, 0.7688], ["Ta", 0.6154, 0.205, 0.4942], ["O", 0.2898, 0.7017, 0.4669], ["Ta", 0.3843, 0.8477, 0.6189], ["Ta", 0.2238, 0.363, 0.5826], ["O", 0.4658, 0.6034, 0.2789], ["O", 0.1433, 0.3841, 0.743], ["O", 0.7748, 0.5443, 0.5465], ["O", 0.0893, 0.2235, 0.8278], ["O", 0.6582, 0.1612, 0.4228], ["O", 0.9763, 0.664, 0.4443], ["O", 0.5366, 0.275, 0.3791], ["O", 0.549, 0.3521, 0.7771], ["Ti", 0.5291, 0.4916, 0.7736], ["Ti", 0.4859, 0.1066, 0.3836], ["O", 0.6767, 0.6073, 0.7236], ["Ti", 0.1969, 0.7174, 0.7782], ["O", 0.0749, 0.1392, 0.4104], ["O", 0.2578, 0.6291, 0.7185], ["O", 0.3621, 0.8949, 0.5347], ["Ta", 0.8342, 0.2032, 0.4251], ["O", 0.9152, 0.347, 0.7038], ["O", 0.1327, 0.9685, 0.6721], ["Ti", 0.1035, 0.8136, 0.6707], ["O", 0.4641, 0.9192, 0.4087], ["O", 0.5437, 0.0523, 0.326], ["Ti", 0.6072, 0.4927, 0.6609], ["O", 0.5925, 0.5594, 0.4798], ["O", 0.9534, 0.2317, 0.477], ["O", 0.9021, 0.3435, 0.3826], ["Ta", 0.592, 0.6959, 0.4224], ["O", 0.4969, 0.0352, 0.6187], ["O", 0.8694, 0.1272, 0.774], ["Ta", 0.2131, 0.2397, 0.4529], ["O", 0.9586, 0.978, 0.7385], ["Ti", 0.9489, 0.8879, 0.5638], ["Ta", 0.5084, 0.8831, 0.3293], ["O", 0.7109, 0.1228, 0.8789], ["O", 0.5431, 0.7533, 0.8787], ["O", 0.067, 0.5272, 0.4467], ["O", 0.6059, 0.0313, 0.5132], ["Ta", 0.0837, 0.4864, 0.7067], ["O", 0.8151, 0.9533, 0.8505], ["O", 0.7683, 0.8086, 0.4246], ["O", 0.9827, 0.1689, 0.6754], ["Ta", 0.2221, 0.3862, 0.806], ["Ta", 0.461, 0.8719, 0.4788], ["O", 0.8043, 0.3087, 0.4872], ["O", 0.9496, 0.7368, 0.7122], ["O", 0.7703, 0.5022, 0.6538], ["O", 0.3636, 0.1279, 0.5659], ["O", 0.0547, 0.5956, 0.6497], ["Ta", 0.9233, 0.9704, 0.4256], ["Ti", 0.1599, 0.6745, 0.3176], ["O", 0.5877, 0.5583, 0.379], ["O", 0.4063, 0.593, 0.4174], ["Ta", 0.6661, 0.0673, 0.5956], ["O", 0.3525, 0.4839, 0.8777], ["Ta", 0.2716, 0.9993, 0.5135], ["Ta", 0.8304, 0.7765, 0.7272], ["O", 0.5468, 0.7839, 0.4798], ["O", 0.3031, 0.6774, 0.5915], ["H", 0.5011, 0.5791, 0.3077], ["H", 0.3857, 0.588, 0.2922], ["H", 0.2066, 0.7122, 0.2256], ["H", 0.5793, 0.796, 0.2591], ["H", 0.7313, 0.1714, 0.8468], ["H", 0.4309, 0.4834, 0.8793], ["H", 0.376, 0.0363, 0.9001], ["H", 0.7403, 0.0644, 0.8721]]}, "structure_after_r2scan": {"lattice_angstrom": [[12.271, 0.0, 0.0], [-6.135, 10.627, 0.0], [0.0, 0.0, 25.185]], "sites_fractional": [["Mo", 0.1027, 0.6654, 0.0731], ["Te", 0.7701, 0.3351, 0.0017], ["Te", 0.7715, 0.3347, 0.1441], ["Mo", 0.2703, 0.0079, 0.0747], ["Te", 0.938, 0.6686, 0.0019], ["Te", 0.9384, 0.6676, 0.1451], ["Mo", 0.1021, 0.166, 0.0741], ["Te", 0.7713, 0.8336, 0.0029], ["Te", 0.7726, 0.8366, 0.1451], ["Mo", 0.2694, 0.5014, 0.0735], ["Te", 0.9375, 0.167, 0.0013], ["Te", 0.9358, 0.1682, 0.1447], ["Mo", 0.4416, 0.8367, 0.0735], ["Te", 0.1044, 0.5012, 0.0007], ["Te", 0.1018, 0.4982, 0.1442], ["Mo", 0.4402, 0.338, 0.0748], ["Te", 0.1041, 0.0025, 0.0019], ["Te", 0.1032, 0.0026, 0.1466], ["Mo", 0.6055, 0.6668, 0.0751], ["Te", 0.2704, 0.3336, 0.0033], ["Te", 0.2699, 0.335, 0.1451], ["Mo", 0.7697, 0.0021, 0.0731], ["Te", 0.4402, 0.6672, 0.0041], ["Te", 0.4368, 0.6682, 0.1452], ["Mo", 0.6041, 0.1671, 0.0733], ["Te", 0.2718, 0.8395, 0.0047], ["Te", 0.2726, 0.8376, 0.1422], ["Mo", 0.7704, 0.5024, 0.0735], ["Te", 0.4389, 0.1722, 0.0033], ["Te", 0.4402, 0.1712, 0.1459], ["Mo", 0.9403, 0.8361, 0.074], ["Te", 0.6042, 0.5025, 0.0022], ["Te", 0.6065, 0.5024, 0.1468], ["Mo", 0.9379, 0.3344, 0.0723], ["Te", 0.6037, 0.0012, 0.0008], ["Te", 0.6055, 0.003, 0.1452], ["O", 0.2029, 0.5532, 0.3521], ["O", 0.3464, 0.0867, 0.7892], ["O", 0.5999, 0.8859, 0.597], ["O", 0.226, 0.1853, 0.7295], ["O", 0.9705, 0.7464, 0.6088], ["O", 0.7858, 0.8121, 0.5659], ["Ti", 0.8751, 0.183, 0.7069], ["Ta", 0.4509, 0.7096, 0.7285], ["O", 0.7616, 0.4698, 0.4123], ["O", 0.2925, 0.021, 0.8985], ["Ta", 0.5796, 0.42, 0.4208], ["O", 0.7782, 0.8379, 0.6708], ["O", 0.0627, 0.5665, 0.7615], ["O", 0.5247, 0.6868, 0.6692], ["Ta", 0.1065, 0.1039, 0.6739], ["O", 0.3352, 0.0513, 0.3692], ["O", 0.1765, 0.4511, 0.6378], ["O", 0.1311, 0.4249, 0.5436], ["O", 0.8342, 0.7834, 0.8011], ["O", 0.2257, 0.2397, 0.6298], ["O", 0.1702, 0.8072, 0.3478], ["O", 0.405, 0.4549, 0.5641], ["O", 0.3675, 0.349, 0.7977], ["O", 0.3813, 0.7605, 0.8002], ["O", 0.8413, 0.0577, 0.4019], ["O", 0.2079, 0.8119, 0.7256], ["Ta", 0.6848, 0.7884, 0.8323], ["O", 0.2043, 0.3866, 0.4391], ["Ti", 0.4978, 0.1932, 0.6158], ["Ti", 0.1509, 0.5611, 0.5899], ["O", 0.0864, 0.9985, 0.8328], ["O", 0.0907, 0.652, 0.5457], ["Ta", 0.9304, 0.5142, 0.4033], ["O", 0.6201, 0.6072, 0.8294], ["O", 0.1892, 0.2467, 0.526], ["O", 0.2496, 0.8507, 0.6246], ["O", 0.9927, 0.5785, 0.3389], ["O", 0.6012, 0.8774, 0.2664], ["Ti", 0.6091, 0.4927, 0.5454], ["Ti", 0.6688, 0.7745, 0.6174], ["O", 0.4628, 0.0962, 0.4674], ["O", 0.5959, 0.805, 0.3713], ["O", 0.6526, 0.2194, 0.5723], ["O", 0.3021, 0.7128, 0.9115], ["O", 0.5933, 0.3471, 0.4942], ["Ta", 0.3982, 0.2307, 0.7487], ["O", 0.4436, 0.8466, 0.6884], ["O", 0.8498, 0.1692, 0.573], ["Ti", 0.2202, 0.9715, 0.8348], ["O", 0.9358, 0.4342, 0.5786], ["Ti", 0.1324, 0.6935, 0.478], ["O", 0.2442, 0.0911, 0.4653], ["Ti", 0.1854, 0.924, 0.3922], ["O", 0.4509, 0.1845, 0.6844], ["O", 0.6312, 0.5986, 0.6072], ["O", 0.1517, 0.6605, 0.2477], ["Ta", 0.9763, 0.0571, 0.8079], ["O", 0.0087, 0.0068, 0.6095], ["O", 0.5621, 0.3667, 0.6046], ["O", 0.9651, 0.9687, 0.497], ["O", 0.2272, 0.8694, 0.4548], ["O", 0.1286, 0.914, 0.5429], ["O", 0.0301, 0.9141, 0.3896], ["O", 0.398, 0.339, 0.4318], ["O", 0.4787, 0.4147, 0.7004], ["O", 0.2124, 0.5277, 0.8308], ["O", 0.3589, 0.777, 0.3166], ["O", 0.4162, 0.5594, 0.7689], ["Ta", 0.3699, 0.6634, 0.8641], ["Ti", 0.945, 0.3132, 0.5365], ["O", 0.1816, 0.8095, 0.8281], ["O", 0.7281, 0.0938, 0.6672], ["Ta", 0.252, 0.5493, 0.4209], ["Ta", 0.8997, 0.5667, 0.6008], ["O", 0.6209, 0.8076, 0.7694], ["Ta", 0.628, 0.2077, 0.4956], ["O", 0.3025, 0.7043, 0.4655], ["Ta", 0.3953, 0.849, 0.6189], ["Ta", 0.2432, 0.3665, 0.583], ["O", 0.5114, 0.6189, 0.2772], ["O", 0.1545, 0.3845, 0.7436], ["O", 0.7809, 0.5438, 0.5483], ["O", 0.102, 0.2292, 0.8289], ["O", 0.6704, 0.1652, 0.424], ["O", 0.9927, 0.6704, 0.4433], ["O", 0.5495, 0.277, 0.3805], ["O", 0.5606, 0.3548, 0.7792], ["Ti", 0.5414, 0.4948, 0.7755], ["Ti", 0.4986, 0.1077, 0.3844], ["O", 0.69, 0.6107, 0.7242], ["Ti", 0.2082, 0.7164, 0.7782], ["O", 0.0892, 0.1431, 0.411], ["O", 0.2712, 0.6285, 0.7171], ["O", 0.3749, 0.8969, 0.5352], ["Ta", 0.8464, 0.2066, 0.4256], ["O", 0.9278, 0.3486, 0.701], ["O", 0.1474, 0.9705, 0.674], ["Ti", 0.1138, 0.8136, 0.6704], ["O", 0.4804, 0.9247, 0.4103], ["O", 0.5565, 0.054, 0.3276], ["Ti", 0.6222, 0.4951, 0.6634], ["O", 0.6009, 0.5608, 0.4809], ["O", 0.968, 0.2357, 0.4771], ["O", 0.9155, 0.3462, 0.3833], ["Ta", 0.6054, 0.6981, 0.4233], ["O", 0.5084, 0.0356, 0.6186], ["O", 0.8854, 0.1324, 0.7724], ["Ta", 0.2259, 0.2428, 0.4538], ["O", 0.972, 0.9827, 0.7379], ["Ti", 0.9618, 0.887, 0.5638], ["Ta", 0.5237, 0.885, 0.3295], ["O", 0.6899, 0.1109, 0.8722], ["O", 0.5535, 0.7588, 0.8787], ["O", 0.0798, 0.5306, 0.4471], ["O", 0.6192, 0.0337, 0.5136], ["Ta", 0.0971, 0.4858, 0.7063], ["O", 0.8291, 0.9606, 0.8499], ["O", 0.7818, 0.8108, 0.4267], ["O", 0.995, 0.1701, 0.6729], ["Ta", 0.2356, 0.3923, 0.8075], ["Ta", 0.4746, 0.8743, 0.4795], ["O", 0.8166, 0.3074, 0.4886], ["O", 0.9618, 0.7397, 0.7135], ["O", 0.7836, 0.5008, 0.6549], ["O", 0.3731, 0.1274, 0.5684], ["O", 0.0685, 0.5943, 0.649], ["Ta", 0.9365, 0.973, 0.4264], ["Ti", 0.1727, 0.6735, 0.3171], ["O", 0.6034, 0.5617, 0.3805], ["O", 0.4197, 0.5984, 0.4142], ["Ta", 0.6781, 0.0678, 0.5962], ["O", 0.3552, 0.4875, 0.8775], ["Ta", 0.2849, 0.0019, 0.5146], ["Ta", 0.844, 0.7816, 0.7284], ["O", 0.5577, 0.7837, 0.4813], ["O", 0.3179, 0.6796, 0.5903], ["H", 0.5417, 0.5908, 0.3065], ["H", 0.422, 0.5797, 0.2827], ["H", 0.2021, 0.7278, 0.2224], ["H", 0.5912, 0.7949, 0.258], ["H", 0.7295, 0.1744, 0.8451], ["H", 0.428, 0.4804, 0.8867], ["H", 0.3481, 0.9926, 0.9117], ["H", 0.7377, 0.0679, 0.8717]]}, "definitions": "The barrier for holes is the channel's valence edge less the insulator's, and that for electrons is the insulator's conduction edge less the channel's. By our own rule, the glass's valence edge passes over one filled level for every 20 anions, which in oxides usually puts it 0.2 to 0.7 eV under the highest, and with nitrogen can put it further. Its conduction edge passes over up to as many empty levels that are spread over fewer than ten atoms.", "run_times": ["r²SCAN and HSE06 on the channel in our DFT code, 2 runs (3 to 12 atoms): 17 to 235 s each on 16 vCPUs (AMD EPYC, Intel Xeon).", "melt, quench and vibrations of the glass with PET-MAD, 6 runs (99 atoms): 1,526 to 2,087 s each on 4 vCPUs (AMD EPYC).", "r²SCAN relaxation of the glass in our DFT code, 6 runs (99 atoms): 142 to 1,364 s each on 16 vCPUs (AMD EPYC, Intel Xeon).", "levels of the glass in our DFT code, once with HSE06 and twice with dielectric-dependent PBE0, 6 runs (99 atoms): 264 to 452 s each on 16 vCPUs (AMD EPYC, Intel Xeon).", "melt and quench of the film with PET-MAD, 16 runs (144 atoms): 1,067 to 2,737 s each on 4 vCPUs (AMD EPYC, Intel Xeon).", "relaxation of the sheet on the film with PET-MAD and D3, 16 runs (180 atoms): 475 to 878 s each on 4 vCPUs (AMD EPYC).", "r²SCAN+rVV10 relaxation of the stack in our DFT code, 16 runs (180 atoms): 129 to 225 s each on 16 vCPUs (AMD EPYC, Intel Xeon)."]}